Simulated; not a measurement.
{"formula": "Ti5Si3", "space_group": "P6_3/mcm", "property": "relaxed structure and ground state", "method": {"name": "r²SCAN", "program": "dft", "in_general": "The crystal is relaxed with density functional theory in a plane-wave PAW code, using r²SCAN, a meta-GGA functional, with spin. DFT starts from a learned potential's guess (PET-MAD or PET-OMat) where that lies near the starting structure, and from the starting structure too where the guess goes far. A few collinear magnetic orders are tried wherever a moment survives, and the relaxation keeps the starting symmetry unless such an order lowers it. All this is at 0 K, for perfectly ordered crystals, without zero-point energy, spin–orbit coupling, a Hubbard U or long-range dispersion forces."}, "structure": {"cell": {"a": 7.445, "c": 5.112}, "sites": [["Ti", "4d", "1/3", "2/3", 0], ["Ti", "6g", 0.2506, 0, 0.25], ["Si", "6g", 0.6081, 0, 0.25]], "relaxed_in": "r²SCAN", "starting_structure": "a measured one from the Crystallography Open Database", "before_relaxation": {"space_group": "P6_3/mcm", "cell": {"a": 7.465, "c": 5.162}, "sites": [["Ti", "4d", "1/3", "2/3", 0], ["Ti", "6g", 0.23, 0, 0.25], ["Si", "6g", 0.6, 0, 0.25]]}}, "values": {"volume_Å3_per_atom": 15.33, "density_g_per_cm3": 4.38, "formation_energy_eV_per_atom": -0.802, "cohesive_energy_eV_per_atom": 5.48, "band_gap_eV": 0.0, "magnetic_order": "none"}, "measured": ["Measured at an unlisted temperature: a = 7.465 Å and c = 5.162 Å (Journal of Metals 3, 772, 1951; COD 1541130). The relaxed volume is 1.5% smaller. In the measured cell, the relaxed fractional coordinates put every atom within 0.16 Å of its measured place."], "notes_on_the_results": {"notes": ["Relaxed Ti₅Si₃: space group P6_3/mcm, 16 atoms in the primitive cell, 15.33 Å³ per atom, 4.38 g/cm³", "Neighbours: Ti1 has 8 Ti (2 at 2.56 and 6 at 3.11 Å) and 6 Si at 2.63 Å. Ti2 has 5 Si (2 at 2.56, 1 at 2.66 and 2 at 2.76 Å) and 10 Ti (4 at 3.11, 4 at 3.16 and 2 at 3.23 Å). Si has 9 Ti at 2.56 to 2.76 Å. The shortest Si–Si distance is 3.02 Å.", "Formation energy: −0.802 eV per atom, from ω-Ti (space group P6/mmm, lower in r²SCAN than its usual form) and Si (space group Fd-3m).", "Cohesive energy: 5.48 eV per atom, from free atoms. The elements' own are Ti 4.68, Si 4.67. The calculated values leave out spin–orbit coupling, which lowers the cohesive energy of this crystal by 0.03 eV per atom, to 5.45. That estimate has only the changes in the elements' own cohesive energies.", "Magnetism: no moments. No lower state came from starting with parallel or opposed spins.", "Band gap (r²SCAN): none, so it is a metal. The density of states at the Fermi level, averaged over about 0.1 eV, is 0.49 per eV per atom."]}, "run_times": {"this_calculation": ["r²SCAN single point, 10 runs (16 atoms): from 6 s (175 k-points, light settings) to 49 s (175 k-points, spin-polarised, light settings) on 4 vCPUs, summing to 2.9 min.", "r²SCAN single point, 3 runs (spin-polarised, light settings): from 6 s (16 atoms, 175 k-points) to 2.1 min (32 atoms, 126 k-points) on 16 vCPUs, summing to 3.1 min.", "r²SCAN relaxation, 2 runs (16 atoms): 7 s (200 k-points, 6 steps) and 13 s (490 k-points, 4 steps) on 16 vCPUs (AMD EPYC).", "r²SCAN single point with band energies (16 atoms, 216 k-points, bands at 104 k-points): 27 s on 16 vCPUs (AMD EPYC 7R43).", "Together these used 73 vCPU-minutes."]}}